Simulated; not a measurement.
{"formula": "PuBrF", "space_group": "P4/nmm", "property": "relaxed structure and formation energy", "method": {"name": "r²SCAN", "program": "dft", "known_error": "On compounds of Pa to Cm in our tests, with or without rVV10, it missed over 50 measured formation enthalpies by 0.07 to 0.08 eV per atom and 147 volumes by 2.2% on average."}, "notes": ["A learned potential took the relaxation's first steps, and DFT finished it. No distortion of lower symmetry was looked for, except any that an order of spins or orbitals brings, so the crystal may be unstable against one.", "The values with spin–orbit coupling rest on a further run, with no atom moved and the spins started along c. All the others leave it out. With Pa to Cm we haven't tested the coupling's effect on the formation energy against measurement, and it can differ much between functionals and between programs.", "The hull is built from a list of measured and predicted phases of these elements, in the same method. Most of those were relaxed by a learned potential and then loosely by DFT, which in a few left the potential's cell as it was.", "In our tests the cohesive energies of Th to Cm missed by up to 1 eV per atom.", "The density takes Pu's mass number as 244.", "Our list of phases has no other structure of this formula, so none was compared.", "A partly filled 5f shell has several states in r²SCAN, and a calculation can end in one that is up to 0.1 eV per atom above the lowest, with another gap and another ranking of the magnetic orders. In our tests, r²SCAN's volumes for metals with moments on plutonium ran from 6% too small to 10% too large.", "The moments on plutonium are the spins alone, without the orbital moment, which opposes the spin and is usually as large or larger. The real moments on plutonium, and their order, may be quite different, and in many such metals they vanish. With five 5f electrons plutonium's real moment is about 1 μB at most, and with six it is zero, so a larger spin here doesn't mean a larger real moment.", "Plutonium has no stable isotope, so this crystal is radioactive.", "DFT can miss strong correlation in the 5f bands of plutonium, so the real states at the Fermi level may be quite different.", "Without a U, r²SCAN can turn an insulating oxide or halide with moments into a metal.", "r²SCAN can give a metal moments that are too large, or that the real one lacks, and can choose the wrong order."], "caution": "Some of these results are doubtful; see the notes after them.", "structure": {"origin_choice": 2, "cell": {"a": 4.17, "c": 7.323}, "sites": [["Pu", "2c", 0.25, 0.25, 0.2017], ["Br", "2c", 0.25, 0.25, 0.6477], ["F", "2a", 0.75, 0.25, 0]], "relaxed_in": "r²SCAN", "before_relaxation": {"source": "a calculated one from the Alexandria database", "space_group": "P4/nmm", "origin_choice": 2, "cell": {"a": 4.133, "c": 7.473}, "sites": [["Pu", "2c", 0.25, 0.25, 0.2029], ["Br", "2c", 0.25, 0.25, 0.6443], ["F", "2a", 0.75, 0.25, 0]]}}, "values": {"formation_energy_eV_per_atom": -2.809, "energy_above_hull_meV_per_atom": 5, "cohesive_energy_eV_per_atom": 4.63, "band_gap_eV": 0.0, "states_at_fermi_level_per_eV_per_atom": null, "unenhanced_sommerfeld_coefficient_mJ_per_K2_per_mol_of_atoms": null, "density_g_per_cm3": 8.95, "volume_Å3_per_atom": 21.22, "magnetic_order": "antiferromagnetic", "kind_of_order_is_decided_in_this_method": false, "net_moment_μB_per_formula_unit": 0.0, "formation_energy_with_spin_orbit_eV_per_atom": -2.696, "band_gap_with_spin_orbit_eV": 0.0, "states_at_fermi_level_with_spin_orbit_per_eV_per_atom": null, "dimensions_of_bonding": 3, "is_polar": false, "nearest_neighbours_Å": {"Pu–F": 2.56, "Pu–Br": 3.15}, "neighbours": {"Pu": "4 F at 2.56 Å and 5 Br (4 at 3.15 and 1 at 3.27 Å)", "Br": "5 Pu (4 at 3.15 and 1 at 3.27 Å)", "F": "4 Pu at 2.56 Å"}, "lowest_mixture_of_other_formulas": [{"formula": "Pu2BrF4", "space_group": "R-3m", "share_of_atoms": 0.583, "formation_energy_eV_per_atom": -3.633, "structure_is_from": "Alexandria"}, {"formula": "Pu2Br5", "space_group": "P2_1/m", "share_of_atoms": 0.35, "formation_energy_eV_per_atom": -1.981, "structure_is_by_analogy": true}, {"formula": "Pu", "space_group": "C2/m", "share_of_atoms": 0.067, "formation_energy_eV_per_atom": -0.025, "lies_below_the_elements_reference": true, "structure_is_from": "the Materials Project"}], "energy_above_that_mixture_meV_per_atom": 5}, "notes_on_the_results": {"notes": ["One compound that might be among its lowest competing phases, Pu₃Br₇ (from Alexandria, space group P6_3mc, with 20 atoms in its primitive cell), went uncalculated, so the energy above the hull may be too low.", "Through its 5 Br and 4 F, Pu shares faces with 4 Pu, edges with 8 Pu, and corners with 4 Pu.", "The formation energy is relative to distorted δ-Pu (not its usual form, antiferromagnetic in r²SCAN, unlike the real metal), solid Br₂ and F₂ molecules.", "The magnetic order is undecided, since the lowest states are too close to rank with confidence.", "No value is given for the states at the Fermi level or the Sommerfeld coefficient, since the states vary too steeply with energy there for an average to describe them."]}, "run_times": {"relaxation_and_ground_state": ["The learned potential PET-OMat, first guess at the structure, which DFT may not use (6 atoms): 7 s on 4 vCPUs (AMD EPYC).", "r²SCAN single point, 18 runs (spin-polarised): from 25 s (6 atoms, 72 k-points) to 2.6 min (6 atoms, 784 k-points) on 4 vCPUs (Intel Xeon), summing to 16 min.", "r²SCAN single point, 5 runs (spin-polarised): from 23 s (12 atoms, 128 k-points, light settings) to 73 s (24 atoms, 64 k-points, light settings) on 16 vCPUs (Intel Xeon), summing to 3.5 min.", "r²SCAN relaxation (6 atoms, 294 k-points, spin-polarised, 5 steps): 19 s on 16 vCPUs (AMD EPYC).", "r²SCAN single point with band energies (12 atoms, 392 k-points, bands at 103 k-points, spin-polarised): 49 s on 16 vCPUs (Intel Xeon).", "r²SCAN single point with density of states (12 atoms, 98 k-points, 784-point k-mesh for the density of states, spin-polarised): 26 s on 16 vCPUs (Intel Xeon).", "r²SCAN+SOC single point with density of states (12 atoms, 98 k-points, 784-point k-mesh for the density of states): 6.1 min on 16 vCPUs (Intel Xeon).", "Together these used 4.0 vCPU-hours."]}}